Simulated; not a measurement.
{"formula": "Na3BeAlSi2O8", "space_group": "P2_12_12", "property": "elastic stiffness", "method": {"name": "r²SCAN, from the stresses under strains of about 1% with the atoms relaxed, at 0 K", "program": "dft", "known_error": "In our tests of r²SCAN on semiconductors and insulators without moments, the bulk modulus was typically 6% from the measured one (167 crystals), and the shear modulus 4%, mostly too high (57)."}, "notes": ["The constants are the independent ones, in Voigt's notation, with x along a and y in the plane of a and b.", "The first three moduli are a polycrystal's, as Hill's means of Reuss's and Voigt's bounds, and they give the sound speeds and the Debye temperature. The hydrostatic bulk modulus is a single crystal's, in the limit of zero pressure. The minimum conductivity is Cahill's estimate of what vibrations alone would carry in the same solid fully disordered, at high temperature, and isn't the crystal's.", "An elastically stable crystal can still have unstable vibrations.", "The remaining notes are on the crystal's structure and ground state.", "The gap in r²SCAN is typically 20 to 30% too narrow, by our tests."], "structure": {"cell": {"a": 6.843, "b": 7.173, "c": 7.282}, "sites": [["Na", "2a", 0, 0, 0.0332], ["Na", "4c", 0.2488, 0.213, 0.6765], ["Be", "2a", 0, 0, 0.4319], ["Al", "2b", 0, 0.5, 0.9648], ["Si", "4c", 0.2359, 0.8025, 0.7402], ["O", "4c", 0.0438, 0.6975, 0.8291], ["O", "4c", 0.0822, 0.1638, 0.2928], ["O", "4c", 0.174, 0.914, 0.5573], ["O", "4c", 0.2036, 0.4607, 0.1048]], "relaxed_in": "r²SCAN", "starting_structure": "a calculated one from the Materials Project"}, "values": {"bulk_modulus_GPa": 80.0, "shear_modulus_GPa": 51.7, "young_modulus_GPa": 128, "poisson_ratio": 0.23, "elastically_stable": true, "elastic_constants_GPa": {"C11": 131, "C12": 58.4, "C13": 53.2, "C22": 130, "C23": 52.8, "C33": 130, "C44": 51.2, "C55": 70.2, "C66": 71.6}, "density_g_per_cm3": 2.69, "hydrostatic_bulk_modulus_GPa": 80.0, "bulk_modulus_bounds_GPa": [80.0, 80.0], "shear_modulus_bounds_GPa": [49.6, 53.7], "universal_anisotropy_index": 0.41, "bulk_over_shear_modulus": 1.55, "young_moduli_along_x_y_z_GPa": [96.6, 96.4, 101], "linear_compressibilities_along_x_y_z_per_TPa": [4.04, 4.1, 4.36], "longitudinal_sound_speed_km_per_s": 7.45, "transverse_sound_speed_km_per_s": 4.39, "mean_sound_speed_km_per_s": 4.86, "debye_temperature_K": 634, "minimum_lattice_thermal_conductivity_W_per_m_K": 1.7}, "measured": ["Measured: density 2.4 g/cm³ (orthorhombic, single crystal, measured density)."], "ground_state": {"method": "r²SCAN", "program": "dft", "energy_above_hull_meV_per_atom": 0, "magnetic_order": "none"}, "run_times": {"this_property": ["r²SCAN relaxation in a fixed cell for the elastic constants, 3 runs (30 atoms, 54 k-points): from 17 s (2 steps) to 28 s (5 steps) on 16 vCPUs (AMD EPYC), summing to 65 s.", "r²SCAN relaxation in a fixed cell for the elastic constants (30 atoms, 54 k-points, 5 steps): 3.0 min on 4 vCPUs (Intel Xeon Platinum 8124M).", "r²SCAN relaxation in a fixed cell for the elastic constants, 3 runs (30 atoms, 54 k-points, 5 steps): 4 s each on one H100 GPU, summing to 12 s.", "Together these used 29 vCPU-minutes and 12 s of an H100."]}}